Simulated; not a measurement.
{"formula": "Sc2AgZn6", "space_group": "P6/mmm", "property": "plasma frequency and Fermi velocity", "method": {"name": "r²SCAN", "program": "The DFT code and BoltzTraP2 26.3.1", "known_error": "In our tests on 28 metals, its plasma frequencies missed the measured ones by 13% in the median and were mostly too high, most of all in the magnets Fe and FeSn, at 1.7 and 2.6 times the measured."}, "notes": ["BoltzTraP2 interpolated the bands from 1891 irreducible k-points. The sums over the Fermi surface are at 300 K, without spin–orbit coupling. The plasma frequency is Drude's, unscreened. All electrons are taken to have one mean free path λ, which isn't calculated. Correlations that make electrons heavier are left out."], "structure": {"cell": {"a": 7.518, "c": 3.037}, "sites": [["Sc", "2c", "1/3", "2/3", 0], ["Ag", "1a", 0, 0, 0], ["Zn", "6k", 0.33, 0, 0.5]], "relaxed_in": "r²SCAN", "starting_structure": "a calculated one from the Alexandria database"}, "values": {"plasma_frequency_eV": 4.01, "rms_fermi_velocity_1e5_m_per_s": 4.46, "resistivity_times_mean_free_path_1e-16_ohm_m2": 15.1, "lowest_plasma_frequency_eV": 3.39, "highest_plasma_frequency_eV": 5.03, "resistivity_times_mean_free_path_along_best_axis_1e-16_ohm_m2": 10.4, "resistivity_times_mean_free_path_along_worst_axis_1e-16_ohm_m2": 19.5}, "ground_state": {"method": "r²SCAN", "program": "dft", "energy_above_hull_meV_per_atom": 64, "magnetic_order": "none"}, "notes_on_the_results": {"notes": ["The plasma frequency is 3.39 eV in the ab plane and 5.03 along c, with a root mean square of 4.01. On their own k-mesh, these sums have 0.51 states per eV and atom at the Fermi level.", "The resistivity times λ is 19.5 × 10⁻¹⁶ Ω m² in the ab plane and 10.4 along c, with a harmonic mean of 15.1."]}, "run_times": {"this_property": ["r²SCAN single point with band energies, 2 runs (9 atoms, 351 k-points): 11 s (bands at 56 k-points) and 16 s (bands at 144 k-points) on 4 vCPUs (AMD EPYC).", "r²SCAN single point with band energies, 7 runs (9 atoms, 351 k-points): from 10 s (bands at 320 k-points) to 45 s (bands at 1,891 k-points) on 16 vCPUs (AMD EPYC), summing to 2.1 min.", "BoltzTraP2, band interpolation and Boltzmann transport, 5 runs (9 atoms, 6 bands): from 6 s (56 irreducible k-points) to 33 s (1,891 irreducible k-points) on 4 vCPUs (AMD EPYC), summing to 63 s.", "Together these used 40 vCPU-minutes."]}}